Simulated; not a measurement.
{"formula": "ZnS2", "space_group": "Pa-3", "property": "dielectric response", "method": {"name": "r²SCAN perturbation theory, at 0 K", "program": "dft", "known_error": "In our tests against measurements, in r²SCAN, electronic permittivities of main-group and closed-shell compounds were typically 4% too high (65 crystals), and static ones under 20 were 4% off (85, mostly measured at room temperature)."}, "notes": ["The indices and the reflectance, at normal incidence, hold well below the gap and above the vibrations, and the polarisability is by Clausius and Mossotti's relation.", "Tensors have x along a and y in the plane of a and b, and a Born tensor is that of the atom at its site's listed position, with a row for each direction of the field.", "The listed frequencies are harmonic, at Γ and transverse, with each degenerate set given once. Stability away from Γ wasn't calculated.", "The remaining notes are on the crystal's structure and ground state.", "The gap in r²SCAN is typically 20 to 30% too narrow, by our tests."], "caution": "Some of these results are doubtful; see the notes after them.", "values": {"static_permittivity": 16.4, "electronic_permittivity": 7.52, "ionic_permittivity": 8.89, "refractive_index": 2.74, "principal_refractive_indices": [2.743, 2.743, 2.743], "birefringence": 0.0, "reflectance_below_the_gap": 0.217, "electronic_polarisability_Å3_per_formula_unit": 8.61, "static_permittivity_tensor": [[16.4, 0, 0], [0, 16.4, 0], [0, 0, 16.4]], "electronic_permittivity_tensor": [[7.52, 0, 0], [0, 7.52, 0], [0, 0, 7.52]], "born_charges_e": [{"site": "Zn", "mean": 2.72, "tensor": [[2.72, 0.16, -0.22], [-0.22, 2.72, 0.16], [0.16, -0.22, 2.72]]}, {"site": "S", "mean": -1.36, "tensor": [[-1.36, 0.29, 0.29], [0.29, -1.36, 0.29], [0.29, 0.29, -1.36]]}], "infrared_active_frequencies_cm-1": [77, 115, 159, 206, 258], "permittivity_that_each_adds": [0.03, 0.77, 7.76, 0.13, 0.19], "other_optical_frequencies_cm-1": [86, 104, 197, 219, 236, 266, 271, 502, 502], "highest_polar_longitudinal_frequency_cm-1": 266}, "structure": {"cell": {"a": 5.949}, "sites": [["Zn", "4a", 0, 0, 0], ["S", "8c", 0.3994, 0.3994, 0.3994]], "relaxed_in": "r²SCAN", "starting_structure": "a calculated one from the Materials Project"}, "ground_state": {"method": "r²SCAN", "program": "dft", "energy_above_hull_meV_per_atom": 145, "magnetic_order": "none"}, "notes_on_the_results": {"notes": ["The k-mesh may be coarse for the vibrations. It wasn't refined further, since a small error in their forces would change the static permittivity by under 4%.", "Of the 8.89 that the ions add to the mean permittivity, 7.76 comes from the vibration at 159 cm⁻¹ (kinetic energy 54% Zn and 46% S) and 0.77 from that at 115 cm⁻¹ (85% Zn and 15% S). The polar vibrations' mean frequency, weighted by what each adds and taken over inverse squares, is 154 cm⁻¹.", "The lowest optical vibration's kinetic energy is 94% Zn, and the highest one's 100% S.", "The structure's symmetry forbids piezoelectricity."]}, "run_times": {"this_property": ["r²SCAN DFPT Γ-point phonons, permittivity and Born charges with their ground state (12 atoms, 5×5×5 k-mesh, further k-points of its own for the field's response): 28 s on 16 vCPUs (AMD EPYC)."]}}